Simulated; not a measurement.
{"material": "amorphous SiO₂/largely crystalline HfO₂ with an oxide layer of 50% V and 50% Y", "family": "dipole layers between amorphous silica and largely crystalline hafnia", "design": {"dopant": "V", "codopant": "Y", "share": 50}, "added_cations_1e14_per_cm2": {"V": 3.63, "Y": 3.63}, "method": "Learned potentials made this structure. NEP89 quenched the two films, and PET-MAD relaxed them, and then, with every mass set to 25 u, melted the middle of the stack at 5000 K, held it at 3200 K for 4.5 ps, cooled it to 1400 K in 9 ps and then to 100 K, and relaxed it. r²SCAN at 500 eV (PAW, Γ point, dipole correction) then relaxed it for up to 12 steps, towards 0.12 eV/Å. Atoms tagged 0 stayed where the potentials put them, and those tagged 2 moved as one body. The undoped stacks' and crystalline oxides' values were calculated beforehand in the DFT code, with the same PAW files. A threshold shift is the vacuum step of a blank, which is the same stack with a layer of HfO₂, less this stack's.", "check_against_measurements": "This method missed its check: for six elements, differences between mean shifts were 0.32 V off, where 0.25 was allowed and predicting no change gives 0.44. That supports a large change's direction, and not its size. The other quantities are unchecked. No measured shift was compared for V. Measured with Y alone, in other stacks: −0.14 V for 0.1 nm of its oxide, and −0.22 V for 0.7 nm (Zheng et al., IEEE Transactions on Electron Devices, 2022).", "limits": "There is no silicon channel, gate metal or fixed charge, and the layer was put at the interface by hand. The potentials have no explicit long-range electrostatics. PET-MAD's energies favour large dipoles more than r²SCAN's do, so it probably exaggerates differences between layers. The slab's free faces can set its gap. The melt's height is fixed by an assumed volume for each oxide, which the added thickness mostly repeats.", "note": "This is one small glass. Its step scatters from glass to glass by 0.6 to 1.2 V, depending on the layer, so only the mean of many is a prediction. A state's shares are as the DFT code divides it among the atoms, and another division would give other shares.", "zero_of_the_shifts": "The blank only adds HfO₂ to HfO₂, which should shift nothing, yet its vacuum step lies 0.26 ± 0.05 V from that of the stack with no layer, for an unknown cause. So the zero of these shifts is unsure by about that much, and those from the blank were mostly more negative than the measured ones. This layer's mean shift is negative from the blank and positive from the stack with no layer, so the calculation doesn't show which way it moves a threshold.", "threshold_shift_of_all_cells_V": {"mean": -0.261, "standard_error": 0.068, "cells": 127, "mean_from_the_stack_with_no_layer": 0.007}, "r2SCAN": {"vacuum_step_hafnia_less_silica_eV": -0.902, "slab_gap_eV": 2.386, "highest_filled_state_shares": {"O": 0.95, "Si": 0.0, "Hf": 0.05, "Y": 0.0, "V": 0.0}, "lowest_empty_state_shares": {"O": 0.26, "Si": 0.0, "Hf": 0.02, "Y": 0.02, "V": 0.71}, "threshold_shift_V": -0.067, "largest_force_left_eV_per_angstrom": 0.075, "dopants": {"V": {"effective_coordination_number": 3.77, "oxygen_bond_angstrom": 1.718, "share_of_its_oxygens_on_Si": 0.2, "share_of_its_oxygens_on_Hf": 0.53}, "Y": {"effective_coordination_number": 5.6, "oxygen_bond_angstrom": 2.272, "share_of_its_oxygens_on_Si": 0.25, "share_of_its_oxygens_on_Hf": 0.62}}, "Si_O_Si_bridges": 44, "oxygens_on_one_Si": 8, "O_O_bonds": 0}, "structure_from_the_learned_potentials": {"cell_angstrom": [10.5, 10.5, 30.0], "elements": "O O O Si O O Si O O Si Si Si O O Si Si O Si O Si O Si Si Si O O Si O Si O O O Si Si O O Si O O Si O O Si O O O O O O O O O O Si O Si Si O O Si O O O O O O O O Si O O O O Hf Hf O O O O O O O O Hf Hf O O Hf O O O Hf O O O O Hf Hf O O O O Hf O Hf O O O Hf O Hf Hf O O O O O Hf Hf Hf O O O Hf Hf O O Hf O Hf O O O Hf O Hf O O O O Hf O Hf O Y O Y O V O O Y V O O V O O Y O O O O O O V O O", "tags": "011011110011110001000010000011011101011110111101000011001110011110001010212112212221211212111111112222111222212212111221122122111222221121122211111111111111111111111111", "positions_angstrom": [[9.99, 1.163, 5.574], [6.835, 0.963, 11.229], [5.37, 9.948, 12.853], [6.334, 0.602, 7.363], [10.271, 8.046, 9.474], [7.492, 5.337, 12.599], [8.033, 3.879, 12.118], [0.547, 8.996, 11.675], [8.33, 4.993, 8.066], [7.31, 4.896, 9.33], [10.495, 1.588, 9.423], [4.268, 8.874, 9.969], [8.494, 9.493, 10.691], [0.637, 2.603, 10.499], [10.016, 8.405, 7.954], [2.273, 7.023, 7.184], [2.165, 5.665, 6.286], [7.716, 6.656, 11.705], [5.89, 4.426, 8.65], [10.462, 2.546, 6.363], [2.137, 4.033, 8.355], [7.879, 7.685, 6.14], [2.879, 5.207, 12.204], [8.198, 4.75, 6.449], [9.816, 9.944, 7.453], [5.176, 10.099, 6.811], [4.969, 8.501, 7.033], [7.59, 0.715, 6.345], [7.779, 2.525, 14.801], [7.305, 6.313, 10.157], [8.616, 7.689, 7.578], [4.158, 4.816, 13.145], [0.513, 3.941, 11.344], [9.721, 8.476, 10.902], [2.608, 6.528, 8.709], [7.677, 3.798, 10.515], [9.007, 10.452, 6.128], [1.752, 3.97, 12.446], [3.327, 4.99, 10.653], [7.786, 0.339, 10.106], [2.267, 0.312, 12.057], [3.49, 7.952, 6.589], [5.446, 8.369, 12.582], [9.275, 7.177, 11.774], [8.95, 1.395, 9.807], [7.534, 2.775, 13.178], [8.546, 9.016, 5.377], [9.667, 4.007, 12.21], [6.987, 0.029, 8.728], [0.841, 7.789, 7.233], [8.214, 6.169, 5.606], [1.482, 3.083, 6.002], [4.679, 7.928, 11.228], [5.303, 0.644, 11.698], [6.249, 7.796, 6.295], [5.566, 3.624, 7.251], [2.218, 5.187, 9.489], [6.958, 7.879, 12.386], [0.832, 0.234, 9.689], [2.477, 4.132, 6.77], [10.492, 2.224, 7.945], [0.327, 1.981, 14.036], [4.737, 10.392, 10.337], [2.649, 9.001, 9.977], [2.302, 6.621, 12.608], [5.664, 2.043, 7.563], [4.088, 3.887, 6.623], [4.992, 8.235, 8.622], [1.672, 9.965, 10.871], [6.736, 4.058, 6.202], [0.788, 5.176, 10.311], [9.41, 3.754, 6.019], [3.518, 0.44, 22.61], [2.013, 0.604, 19.993], [2.105, 5.697, 23.094], [4.735, 2.267, 20.407], [4.801, 9.392, 20.877], [8.726, 2.198, 24.574], [8.728, 9.194, 24.575], [3.274, 6.214, 15.449], [0.99, 0.447, 22.809], [6.241, 3.948, 22.81], [0.668, 9.198, 24.621], [3.348, 7.028, 17.419], [10.022, 0.446, 24.202], [0.204, 5.918, 14.652], [1.876, 5.423, 20.716], [2.106, 9.196, 23.095], [7.571, 5.745, 20.993], [8.727, 5.698, 24.577], [9.697, 3.738, 19.699], [7.902, 3.848, 20.241], [7.526, 1.867, 20.884], [10.347, 9.751, 14.235], [9.984, 8.87, 20.744], [4.897, 7.596, 13.89], [4.959, 7.397, 20.625], [0.722, 4.767, 18.941], [8.769, 7.441, 22.617], [3.476, 9.194, 24.568], [8.77, 0.442, 22.618], [0.668, 2.198, 24.622], [5.663, 0.598, 20.723], [2.424, 3.624, 18.765], [0.256, 4.072, 15.105], [6.242, 0.449, 22.809], [3.517, 3.944, 22.611], [0.989, 3.947, 22.807], [4.77, 7.447, 24.196], [9.902, 6.486, 19.516], [7.358, 9.198, 23.102], [2.104, 2.198, 23.094], [0.14, 0.966, 19.698], [5.916, 2.197, 24.623], [6.635, 7.718, 19.235], [4.784, 5.422, 20.716], [6.421, 2.455, 15.691], [4.769, 0.446, 24.195], [10.022, 3.946, 24.201], [2.308, 2.498, 16.976], [3.534, 7.569, 19.359], [0.991, 7.446, 22.808], [6.243, 7.448, 22.811], [3.523, 3.903, 20.49], [4.77, 3.946, 24.195], [5.916, 5.696, 24.623], [2.858, 0.85, 18.175], [5.758, 4.112, 17.02], [4.349, 2.768, 17.143], [7.356, 2.198, 23.101], [3.475, 2.195, 24.565], [3.476, 5.698, 24.566], [0.669, 5.696, 24.621], [10.022, 7.446, 24.2], [4.67, 5.623, 17.697], [8.497, 7.485, 20.42], [3.519, 7.442, 22.61], [0.757, 0.774, 16.423], [2.088, 9.404, 21.013], [8.767, 3.945, 22.618], [7.357, 5.698, 23.103], [5.916, 9.199, 24.622], [9.119, 0.118, 20.529], [6.645, 9.264, 16.718], [2.749, 1.833, 13.521], [6.996, 3.9, 18.521], [1.317, 7.655, 19.988], [4.559, 1.873, 12.347], [2.162, 9.797, 16.845], [2.197, 2.274, 21.049], [1.455, 9.228, 18.266], [5.035, 0.658, 16.618], [10.21, 0.703, 14.981], [7.432, 9.399, 21.033], [8.477, 1.051, 15.075], [4.554, 5.967, 14.42], [8.794, 3.667, 15.283], [3.832, 9.103, 17.004], [0.904, 7.697, 13.829], [5.823, 5.292, 15.269], [1.697, 8.64, 15.716], [1.598, 6.378, 17.997], [2.219, 3.354, 15.15], [6.002, 0.236, 18.713], [3.164, 0.838, 15.564], [6.928, 9.282, 18.323], [8.537, 9.677, 18.654], [0.557, 3.8, 17.075]]}, "structure_after_r2SCAN": {"cell_angstrom": [10.5, 10.5, 30.0], "elements": "O O O Si O O Si O O Si Si Si O O Si Si O Si O Si O Si Si Si O O Si O Si O O O Si Si O O Si O O Si O O Si O O O O O O O O O O Si O Si Si O O Si O O O O O O O O Si O O O O Hf Hf O O O O O O O O Hf Hf O O Hf O O O Hf O O O O Hf Hf O O O O Hf O Hf O O O Hf O Hf Hf O O O O O Hf Hf Hf O O O Hf Hf O O Hf O Hf O O O Hf O Hf O O O O Hf O Hf O Y O Y O V O O Y V O O V O O Y O O O O O O V O O", "tags": "011011110011110001000010000011011101011110111101000011001110011110001010212112212221211212111111112222111222212212111221122122111222221121122211111111111111111111111111", "positions_angstrom": [[9.99, 1.163, 5.574], [6.844, 0.954, 11.212], [5.364, 9.978, 12.824], [6.334, 0.602, 7.363], [10.274, 8.028, 9.466], [7.491, 5.354, 12.583], [8.038, 3.898, 12.1], [0.564, 8.999, 11.633], [8.33, 4.993, 8.066], [7.31, 4.896, 9.33], [10.503, 1.597, 9.424], [4.271, 8.88, 9.957], [8.512, 9.494, 10.667], [0.642, 2.608, 10.503], [10.016, 8.405, 7.954], [2.273, 7.023, 7.184], [2.165, 5.665, 6.286], [7.717, 6.672, 11.688], [5.89, 4.426, 8.65], [10.462, 2.546, 6.363], [2.137, 4.033, 8.355], [7.879, 7.685, 6.14], [2.898, 5.211, 12.17], [8.198, 4.75, 6.449], [9.816, 9.944, 7.453], [5.176, 10.099, 6.811], [4.969, 8.501, 7.033], [7.59, 0.715, 6.345], [7.798, 2.518, 14.733], [7.301, 6.319, 10.145], [8.616, 7.689, 7.578], [4.199, 4.824, 13.077], [0.514, 3.956, 11.333], [9.73, 8.474, 10.887], [2.608, 6.528, 8.709], [7.698, 3.804, 10.498], [9.007, 10.452, 6.128], [1.753, 3.996, 12.429], [3.33, 4.96, 10.622], [7.8, 0.339, 10.094], [2.314, 0.285, 12.006], [3.49, 7.952, 6.589], [5.459, 8.397, 12.563], [9.282, 7.178, 11.756], [8.96, 1.399, 9.804], [7.53, 2.766, 13.116], [8.546, 9.016, 5.377], [9.673, 4.03, 12.203], [6.987, 0.029, 8.728], [0.841, 7.789, 7.233], [8.214, 6.169, 5.606], [1.482, 3.083, 6.002], [4.678, 7.945, 11.221], [5.305, 0.66, 11.655], [6.249, 7.796, 6.295], [5.566, 3.624, 7.251], [2.213, 5.187, 9.48], [6.973, 7.914, 12.35], [0.849, 0.246, 9.661], [2.477, 4.132, 6.77], [10.492, 2.224, 7.945], [0.347, 1.958, 13.912], [4.737, 10.4, 10.303], [2.653, 8.994, 9.93], [2.334, 6.635, 12.547], [5.664, 2.043, 7.563], [4.088, 3.887, 6.623], [4.992, 8.235, 8.622], [1.685, 9.959, 10.83], [6.736, 4.058, 6.202], [0.778, 5.184, 10.293], [9.41, 3.754, 6.019], [3.512, 0.403, 22.448], [2.016, 0.55, 19.851], [2.1, 5.66, 22.932], [4.761, 2.252, 20.253], [4.799, 9.36, 20.698], [8.721, 2.162, 24.412], [8.722, 9.157, 24.413], [3.292, 6.166, 15.353], [0.985, 0.411, 22.647], [6.236, 3.912, 22.648], [0.663, 9.161, 24.459], [3.334, 7.005, 17.317], [10.016, 0.41, 24.039], [0.245, 5.901, 14.577], [1.872, 5.395, 20.587], [2.101, 9.16, 22.933], [7.572, 5.724, 20.838], [8.722, 5.662, 24.414], [9.685, 3.702, 19.57], [7.898, 3.816, 20.122], [7.539, 1.826, 20.728], [10.36, 9.733, 14.138], [9.97, 8.84, 20.617], [4.922, 7.62, 13.868], [4.951, 7.35, 20.502], [0.705, 4.741, 18.814], [8.764, 7.405, 22.455], [3.471, 9.158, 24.406], [8.764, 0.406, 22.456], [0.662, 2.161, 24.46], [5.664, 0.561, 20.57], [2.414, 3.607, 18.638], [0.284, 4.05, 14.997], [6.237, 0.413, 22.647], [3.511, 3.907, 22.449], [0.983, 3.91, 22.644], [4.764, 7.41, 24.034], [9.902, 6.448, 19.377], [7.352, 9.161, 22.94], [2.099, 2.161, 22.932], [0.15, 0.915, 19.543], [5.91, 2.16, 24.461], [6.619, 7.673, 19.084], [4.801, 5.378, 20.588], [6.435, 2.446, 15.605], [4.764, 0.409, 24.033], [10.016, 3.91, 24.038], [2.324, 2.491, 16.884], [3.514, 7.521, 19.247], [0.986, 7.41, 22.646], [6.237, 7.412, 22.649], [3.526, 3.867, 20.346], [4.764, 3.91, 24.033], [5.911, 5.66, 24.461], [2.876, 0.824, 18.036], [5.757, 4.099, 16.928], [4.36, 2.748, 17.036], [7.351, 2.161, 22.939], [3.469, 2.158, 24.403], [3.471, 5.662, 24.404], [0.664, 5.659, 24.459], [10.016, 7.409, 24.038], [4.656, 5.595, 17.599], [8.491, 7.46, 20.249], [3.513, 7.406, 22.448], [0.774, 0.756, 16.298], [2.079, 9.362, 20.867], [8.761, 3.909, 22.456], [7.351, 5.661, 22.941], [5.911, 9.162, 24.46], [9.119, 0.086, 20.365], [6.649, 9.23, 16.572], [2.776, 1.82, 13.46], [7.01, 3.884, 18.397], [1.303, 7.616, 19.863], [4.566, 1.908, 12.267], [2.22, 9.788, 16.733], [2.2, 2.23, 20.885], [1.49, 9.218, 18.147], [5.067, 0.651, 16.506], [10.226, 0.69, 14.874], [7.416, 9.378, 20.866], [8.498, 1.046, 14.996], [4.596, 5.969, 14.353], [8.818, 3.664, 15.184], [3.864, 9.074, 16.916], [0.898, 7.686, 13.762], [5.865, 5.302, 15.2], [1.751, 8.632, 15.598], [1.588, 6.353, 17.865], [2.245, 3.338, 15.06], [6.047, 0.215, 18.567], [3.194, 0.792, 15.456], [6.927, 9.233, 18.178], [8.55, 9.581, 18.511], [0.552, 3.775, 16.96]]}, "run_times": ["melt and quench of 2 cells with the learned potential PET-MAD, 64 runs (168 atoms): 2,280 to 5,525 s each on 4 vCPUs (AMD EPYC, Intel Xeon).", "r²SCAN relaxation, 128 runs (168 atoms): 89 to 735 s each on 16 vCPUs (AMD EPYC, Intel Xeon).", "HSE06 single point, 4 runs (168 atoms): 454 to 712 s each on 16 vCPUs (AMD EPYC)."]}